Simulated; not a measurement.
{"step": "Mo(NH2)F4* + H* → Mo(NH2)F3* + HF*", "face": "β-Mo₂N(001)", "about": "Part of a network of reactions for the thermal atomic layer deposition of Mo2N on itself. The slab was cut from the crystal at rev-vdW-DF2's lattice (a = 4.244, c = 7.987 Å), and is 10.3 Å thick, with its lowest 67% of atoms held and Mo and N outermost. In rev-vdW-DF2 it had the lowest surface energy of 12 endings with the film's own formula, of 8 low-index faces that aren't polar, each in its smallest cell. In rev-vdW-DF2's tests of this slab with Cl, CO and an adatom, a finer k-mesh than the energies' moved an energy of adsorption by up to 0.03 eV (1.3%), a wider cell (where the site was the same) by 0.01 eV (0.4%), and more held layers by 0.01 eV (0.6%), where the percentages are of those energies' mean size. In rev-vdW-DF2 3.5% of the bulk crystal's phonon modes are imaginary, down to 125i cm⁻¹, so it may distort, though this slab didn't. By that functional's static energies this ending would take up more N wherever the film is stable, so a lone fragment here binds to a face that would probably be partly covered. Vibrations are taken on a rigid slab, so by the reduced mass the stretch of a bond to one of its N, other than H's, can be a quarter or more too low. The film is taken to be this form of the crystal, though it may grow in another, or be amorphous.", "method": "Plane-wave PAW DFT in our DFT code. rev-vdW-DF2 made the structures and vibrations, from starts that learned potentials proposed, and r²SCAN+rVV10, optB88-vdW and RPBE are single points on those structures. optB88-vdW is close kin to rev-vdW-DF2, so their agreement shows little, and RPBE has no dispersion, so it binds large fragments too weakly. A star marks what is adsorbed. Each fragment is alone in its cell on a clean face, where a film that grows is crowded and rough. Energies are electronic, with no zero-point energy unless they say so. The slab is Mo72N36, with its lowest 72 atoms held, in a cell of 1.08 nm² by 27.5 Å, with a dipole correction. Its k-mesh is 2×2 shifted for structures and 3×3 shifted for energies, which are extrapolated from a Gaussian smearing of 0.2 eV. Each energy had a search for lower electronic states. rev-vdW-DF2's also tested for a magnet, and the other methods have spin only where it found one. Wavenumbers are with the slab held still, so by the reduced mass the stretch of a bond to one of its atoms is too low, by up to about half where that atom is much the lighter. Reactants and products are each at their lowest found, and apart, from runs that aren't among those timed here. Atoms count as bonded within 1.22 times the sum of their covalent radii plus 0.1 Å, and hollows of different stacking aren't told apart.", "search": "The learned potential PET-MAD began 18 scans and 40 guesses with the bonds half made, and refined the lowest. Another learned potential climbed from 32 copies of the lowest tops. DFT tried 2 of the lowest paths, and a lower one may exist. Moves between sites and conformers are taken to be faster than the step. One calculator jumped between all these structures, which is the likely cause of any warning on its trajectory's energy.", "known_errors": ["Against 15 barriers of small molecules on Ru, Rh, Ir and NiAl, derived from measurements (three are those of functionals that match molecular beams, one of them RPBE), the mean absolute error was 0.41 eV (46% of the mean size) in rev-vdW-DF2, 0.50 (55%) in r²SCAN+rVV10, 0.35 (39%) in optB88-vdW and 0.16 (18%) in RPBE. On average rev-vdW-DF2 put the 7 from the gas 0.56 eV (77%) too low, the 5 splittings on the surface 0.29 eV (31%) too low and the 3 recombinations 0.28 eV (22%) too high. In rev-vdW-DF2, 29 differences between them of over 0.2 eV (0.87 on average) were 58% off, and 86% had the right sign. So rev-vdW-DF2 missed our pass mark (0.2 eV and 25%, with differences under 50% off and 85% right in sign). RPBE met it. Trends between faces are barely tested. No measured case had a halogen, a precursor or a large ligand, or was on Mo or a silicide.", "In all 26 whole reactions that were checked against tabulated enthalpies (of metal halides, carbonyls and RuO₄), all four methods put the way from the gaseous precursor to the film too far uphill, by a mean 1.6 to 1.9 eV a molecule (47% to 57% of the mean size). Their spread doesn't show this error, and how it's shared among the steps is unknown.", "A random 162 steps were searched again on PET-MAD alone, about three times as hard and from another seed. In rev-vdW-DF2 its top was over 0.1 eV lower (about 14% of a typical barrier) in 24, and that much higher in 11. Only 10 of the lower ones were converged saddles that lead to the products, and those were at most 0.5 eV lower.", "As a test of the program alone, VASP made r²SCAN+rVV10 single points on the same structures for 1099 steps of smaller fragments without spin. Its barriers differed from our DFT code's by a mean 0.004 eV (0.6% of their mean size), and by at most 0.03."], "outcome": "The top is a saddle that was converged on DFT's forces, with a negative curvature along its mode. DFT relaxations from its two sides gave the structures before and after it. Those could stop at 0.05 eV/Å, so either may be a shelf and no true minimum.", "top_above_the_reactants_eV": {"rev-vdW-DF2": 2.11, "r²SCAN+rVV10": 2.3, "optB88-vdW": 2.12, "RPBE": 2.03, "range": "0.27 eV, 13% of their mean size (0.19 eV without RPBE)"}, "reaction_energy_eV": {"rev-vdW-DF2": 1.16, "r²SCAN+rVV10": 1.26, "optB88-vdW": 1.15, "RPBE": 1.13, "range": "0.13 eV, 11% of their mean size (0.11 eV without RPBE)", "signs": "agree"}, "rates": {"about": "By transition-state theory, at kT/h over the highest in free energy of the top and the two sides, with no tunnelling, diffusion or count of equivalent paths. Where two fragments meet, a constant is per site, and is to be multiplied by both coverages. The adsorbate's atoms vibrate harmonically on a rigid slab, with imaginary modes and those under 50 cm⁻¹ raised to that, which understates the entropy of what is loosely bound.", "°C": [200, 300, 400], "forward": {"rev-vdW-DF2_zero_point_change_to_the_top_eV": -0.06, "rev-vdW-DF2_prefactor_over_the_top_at_300_°C_per_s": "7.6e+13", "log10_rate_constant_per_s": {"rev-vdW-DF2": [-8.1, -4.2, -1.4], "r²SCAN+rVV10": [-10.1, -5.9, -2.9], "optB88-vdW": [-8.1, -4.2, -1.4], "RPBE": [-7.2, -3.5, -0.8], "range": [2.9, 2.4, 2.1], "range_without_RPBE": [2.0, 1.7, 1.5]}}, "backward": {"rev-vdW-DF2_zero_point_change_to_the_top_eV": -0.12, "rev-vdW-DF2_prefactor_over_the_top_at_300_°C_per_s": "9.4e+12", "log10_rate_constant_per_s": {"rev-vdW-DF2": [4.1, 5.6, 6.8], "r²SCAN+rVV10": [3.2, 4.9, 6.1], "optB88-vdW": [4.0, 5.6, 6.7], "RPBE": [4.7, 6.1, 7.2], "range": [1.5, 1.2, 1.1], "range_without_RPBE": [0.9, 0.7, 0.7]}}}, "in_rev-vdW-DF2": {"apart": {"Mo(NH2)F4*": "Mo to 4 Mo; F to 1 Mo (×3); N to 1 Mo", "H*": "H to 4 Mo", "Mo(NH2)F3*": "Mo to 4 Mo; F to 1 Mo (×3); N to 1 Mo", "HF*": "F to 1 Mo"}, "along_the_path": {"before": {"eV_against_the_top_on_the_structures_mesh": -2.07, "parting_Mo1–F5_Å": 2.05, "forming_F5–H9_Å": 2.92, "bonded": "Mo to 4 Mo; F to 1 Mo (×3); N to 1 Mo; H to 4 Mo"}, "top": {"eV_against_the_top_on_the_structures_mesh": 0.0, "parting_Mo1–F5_Å": 3.44, "forming_F5–H9_Å": 1.12, "bonded": "Mo to 4 Mo; F to 1 Mo (×3); N to 1 Mo"}, "after": {"eV_against_the_top_on_the_structures_mesh": -0.01, "parting_Mo1–F5_Å": 3.55, "forming_F5–H9_Å": 1.02, "bonded": "Mo to 4 Mo; F to 1 Mo (×3); N to 1 Mo"}}, "at_the_top": {"bonds_to_the_slab_Å": {"Mo1–Mo(s)": [2.79, 2.87, 2.88, 2.9], "F2–Mo(s)": [2.09], "F3–Mo(s)": [2.11], "F5–Mo(s)": [2.3], "N6–Mo(s)": [2.15]}, "own_bonds_Å": {"Mo1–F2": 2.04, "Mo1–F3": 2.07, "Mo1–F4": 1.89, "Mo1–N6": 2.08, "N6–H7": 1.03, "N6–H8": 1.03, "F5–H9": 1.12}, "bader_charge_e": -1.33, "bader_charges_e": {"Mo1": 1.47, "F2": -0.68, "F3": -0.68, "F4": -0.61, "F5": -0.71, "N6": -1.15, "H7": 0.36, "H8": 0.37, "H9": 0.3}, "work_function_eV": {"clean": 4.15, "with_it": 4.54}, "d_band_centre_of_the_bonded_atoms_when_clean_eV": -0.3, "moment_of_the_cell_μB": 0.89, "largest_move_of_a_slab_atom_Å": 0.12, "wavenumbers_cm-1": "338i 61 82 84 107 130 172 192 195 211 224 318 354 406 444 451 538 549 587 626 644 747 769 795 1497 3325 3404", "structure_Å": "Mo1 0.00 0.00 1.74; F2 -1.43 1.45 1.84; F3 -1.50 -1.42 1.85; F4 0.94 -0.98 3.05; F5 2.43 -2.43 1.60; N6 1.40 1.52 1.91; H7 1.06 2.41 2.31; H8 2.27 1.27 2.39; H9 3.07 -3.06 0.92; Mo(s) 1.44 1.50 -0.23; Mo(s) -1.49 -1.44 -0.26; Mo(s) 1.44 -1.40 -0.20; Mo(s) -1.50 1.49 -0.24"}}, "doubts": ["Some of these results are doubtful; see the notes after them."], "notes_on_the_results": {"doubts": ["Mo(NH2)F4* has a moment in r²SCAN+rVV10 that differs from rev-vdW-DF2's by over 2 μB, so that energy may include the slab's own magnetism.", "Mo(NH2)F3* has a moment in r²SCAN+rVV10 that differs from rev-vdW-DF2's by over 2 μB, so that energy may include the slab's own magnetism.", "The top has a moment in r²SCAN+rVV10 that differs from rev-vdW-DF2's by over 2 μB, so that energy may include the slab's own magnetism."]}, "run_times": ["a search for a fragment's poses with the learned potential PET-MAD (116 atoms): 956 s on 16 vCPUs (Intel Xeon).", "a search for a step's saddles with the learned potential PET-MAD (117 atoms): 1,978 s on 16 vCPUs (AMD EPYC).", "rev-vdW-DF2 search for a saddle and its ends in our DFT code, with the learned potential PET-MAD choosing the steps, 2 runs (117 atoms): 1,851 to 2,155 s each on 16 vCPUs (AMD EPYC, Intel Xeon).", "rev-vdW-DF2 relaxation of a slab in our DFT code (108 atoms): 56 s on 16 vCPUs (AMD EPYC).", "rev-vdW-DF2 single point on a slab in our DFT code, with a search for lower electronic states, 2 runs (108 atoms): 31 to 1,487 s each on 16 vCPUs (AMD EPYC, Intel Xeon).", "r²SCAN+rVV10 single point on a slab in our DFT code, with a search for lower electronic states (108 atoms): 227 s on 16 vCPUs (AMD EPYC).", "optB88-vdW single point on a slab in our DFT code, with a search for lower electronic states (108 atoms): 95 s on 16 vCPUs (Intel Xeon).", "RPBE single point on a slab in our DFT code, with a search for lower electronic states (108 atoms): 122 s on 16 vCPUs (Intel Xeon).", "searches for saddles and their ends with a learned potential, and not DFT (117 atoms): 22 s on one shared H100.", "rev-vdW-DF2 single point on a slab in our DFT code, with a search for lower electronic states (117 atoms): 305 s on 32 vCPUs (Intel Xeon).", "r²SCAN+rVV10 single point on a slab in our DFT code, with a search for lower electronic states (117 atoms): 2,460 s on 32 vCPUs (Intel Xeon).", "optB88-vdW single point on a slab in our DFT code, with a search for lower electronic states (117 atoms): 321 s on 32 vCPUs (Intel Xeon).", "RPBE single point on a slab in our DFT code, with a search for lower electronic states (117 atoms): 333 s on 32 vCPUs (Intel Xeon).", "rev-vdW-DF2 force constants of an adsorbate by finite differences in our DFT code, 2 runs (117 atoms): 731 to 4,292 s each on 16 vCPUs (AMD EPYC, Intel Xeon)."]}